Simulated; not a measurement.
{"formula": "C4H7N8NaO3", "space_group": "P-1", "property": "surface energy and band edges", "of": {"face": "(1 0 0)", "termination": "H, with HON at 0.87 Å beneath it as cut"}, "method": {"name": "r²SCAN+rVV10 on a slab, with HSE06 for the band edges that are marked so", "program": "dft", "known_error": "In our tests on ten faces, ionisation energies were on average 0.4 eV off in HSE06 and 0.8 in r²SCAN, and up to 1.1 and 1.7 too low (MgO), and seven faces' affinities 0.3 and 0.4 eV off on average, and up to 0.9 and 1.2; the surface energy is untested."}, "notes": ["Layers, chains or molecules can stay where they began, with forces under the limit, so the outer atoms' moves are unsure.", "The cut isn't flat, but goes round some atoms.", "The cut breaks only hydrogen bonds, 2.8 H···N (1.91 Å) per nm², for the two new faces together.", "The slab is bare and stoichiometric. A learned potential (PET-OMat) chose its cut, and r²SCAN+rVV10 relaxed it from the crystal's own positions, with its middle held. A reconstruction may have been missed.", "The remaining notes are on the crystal's structure and ground state.", "The gap in r²SCAN+rVV10 is typically 20 to 30% too narrow, by our tests."], "caution": "Some of these results are doubtful; see the notes after them.", "values": {"surface_energy_J_per_m2": null, "ionisation_energy_eV": 6.54, "electron_affinity_eV": 2.75, "ionisation_energy_hse06_eV": 6.95, "electron_affinity_hse06_eV": 2.33, "gap_at_face_eV": 3.79, "tensile_surface_stress_averaged_over_directions_N_per_m": -0.1, "outer_atoms_move_out_from_slab_middle_A": {"H": -0.47}}, "structure": {"cell": {"a": 6.288, "b": 7.208, "c": 10.419, "alpha": 109.17, "beta": 101.6, "gamma": 94.66}, "sites": [["Na", "2i", 0.0627, 0.1878, 0.438], ["C", "2i", 0.1807, 0.7347, 0.8356], ["C", "2i", 0.1904, 0.9535, 0.8798], ["C", "2i", 0.2152, 0.6046, 0.9089], ["C", "2i", 0.2837, 0.6306, 0.055], ["O", "2i", 0.1288, 0.0288, 0.7886], ["O", "2i", 0.2497, 0.9505, 0.5161], ["O", "2i", 0.3859, 0.2798, 0.3811], ["N", "2i", 0.1106, 0.4353, 0.681], ["N", "2i", 0.1176, 0.6225, 0.6969], ["N", "2i", 0.168, 0.4224, 0.8081], ["N", "2i", 0.2625, 0.0605, 0.0144], ["N", "2i", 0.2888, 0.4797, 0.1035], ["N", "2i", 0.3512, 0.805, 0.1599], ["N", "2i", 0.3607, 0.5642, 0.241], ["N", "2i", 0.398, 0.759, 0.2747], ["H", "2i", 0.1654, 0.2811, 0.8162], ["H", "2i", 0.2648, 0.2114, 0.0447], ["H", "2i", 0.3096, 0.892, 0.4347], ["H", "2i", 0.3091, -0.0032, 0.0881], ["H", "2i", 0.3938, 0.391, 0.3472], ["H", "2i", 0.3689, 0.0471, 0.5878], ["H", "2i", 0.5355, 0.2569, 0.4044]], "relaxed_in": "r²SCAN+rVV10", "starting_structure": "a measured one from the Crystallography Open Database", "slab": {"atoms": 138, "thickness_A": 18.2, "surface_cell": {"a": 7.21, "b": 10.42, "gamma": 109.2}}}, "ground_state": {"method": "r²SCAN+rVV10", "program": "dft", "energy_above_hull_meV_per_atom": 183, "magnetic_order": "none"}, "notes_on_the_results": {"notes": ["Relaxed in a learned potential, the crystal would itself distort in this face's cell. That may have lowered the surface energy by up to 0.03 J/m², so it isn't given as a value. The slab's free planes may have distorted too, so its other values are less sure.", "The remaining notes are on the crystal's structure and ground state.", "The crystal's relaxation moved far from the starting structure.", "Its volume ends 9% smaller and its cell's a ends 7% shorter than in the measured structure from which it began. The calculation leaves out thermal and zero-point expansion."]}, "run_times": {"this_property": ["The learned potential PET-OMat, first guess at the structure, which DFT may not use (46 atoms): 32 s on 4 vCPUs (Intel Xeon).", "The learned potential PET-OMat, screening and relaxations of candidate slabs, 4 runs: from 5.3 min (at most 128 atoms, 1 face) to 18 min (at most 200 atoms, 10 faces) on 16 vCPUs, summing to 43 min.", "r²SCAN+rVV10 relaxation in a fixed cell, 6 runs (cell with vacuum): from 37 s (92 atoms, 6 k-points, 11 steps) to 76 s (92 atoms, 6 k-points, 14 steps) on 16 vCPUs (AMD EPYC), summing to 5.7 min.", "r²SCAN+rVV10 single point, 12 runs: from 7 s (46 atoms, 24 k-points) to 37 s (138 atoms, 12 k-points, cell with vacuum) on 16 vCPUs, summing to 3.7 min.", "r²SCAN+rVV10 single point with band energies, 5 runs: from 6 s (46 atoms, 12 k-points, bands at 1 k-point) to 60 s (138 atoms, 6 k-points, bands at 17 k-points, cell with vacuum) on 16 vCPUs, summing to 3.1 min.", "HSE06 single point with band energies (46 atoms, 12 k-points, bands at 1 k-point): 18 s on 16 vCPUs (AMD EPYC).", "HSE06 single point, 3 runs (92 atoms, 4 k-points, cell with vacuum): 42 to 67 s each on 16 vCPUs (AMD EPYC), summing to 2.6 min.", "Together these used 16 vCPU-hours.", "These runs were for 3 cuts of its faces together."]}}